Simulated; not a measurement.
{"formula": "Ag3Sn2Ge3P6", "space_group": "I-43m", "property": "point defect", "of": {"defect": "As on P's site"}, "method": {"name": "HSE06 supercell at one k-point, with the atoms held where r²SCAN left them after a search in PBEsol, and corrected for its size", "program": "VASP 6.6.1, with our DFT code for the band gap and the permittivities, and pydefect 0.10.1 for the correction", "known_error": "This sort of defect wasn't checked systematically, but donors' levels deeper than 0.1 eV were 0.3 eV from measured ones on average, and anion vacancies' 0.5 eV."}, "notes": ["Charges from +2 to −2 were calculated, in a supercell of 56 atoms whose images lie 10.5 Å apart. There, at one mean-value k-point, away from Γ, VASP relaxed 15 defect structures with PBEsol, and then, with r²SCAN, the best at each charge that the defect held. A relaxation stops, often at its first step in the second functional, once it is predicted to gain under 4 meV more in the first or 8 meV in the second, and that gain is counted. One that runs out of steps may have up to 50 meV left. The size correction (after Kumagai and Oba) uses a static permittivity of 19.5, from our DFT code's perturbation theory with r²SCAN. That functional gives this crystal a direct gap of only 0.35 eV, so the permittivity is a rough one, from a coarse k-mesh that avoids the points of high symmetry.", "VASP then ran HSE06 on one of the defect's structures and on the perfect cell, with the atoms held. Those are the states that were stable in r²SCAN or might become so, and the hybrid hasn't tested any other charge. The valence-band top is the perfect cell's highest level, moved by r²SCAN's step from its k-point to the true top, and the gap of 0.5 eV is HSE06's by our DFT code. These values leave out spin–orbit coupling, which hardly changes the ground state's gap.", "An electron that might trap itself beside it wasn't sought. Only the nearest neighbours are listed, so longer bonds may be left out."], "caution": "The crystal's structure or ground state is in some doubt; see the notes after the results.", "values": {"host_band_gap_eV": 0.5, "stable_charges": [0], "transition_levels": []}, "structure": {"cell": {"a": 10.541}, "sites": [["Ag", "12e", 0.1941, 0, 0], ["Sn", "8c", 0.2064, 0.2064, 0.2064], ["Ge", "12d", 0.25, 0.5, 0], ["P", "24g", 0.1253, 0.1253, 0.6341]], "relaxed_in": "r²SCAN", "starting_structure": "a measured one from the Crystallography Open Database"}, "ground_state": {"method": "r²SCAN", "program": "our DFT code", "energy_above_hull_meV_per_atom": 0, "magnetic_order": "none"}, "notes_on_the_results": {"notes": ["The defect is neutral at every Fermi level, with no level found in the gap. No positive state was found to be stable in the gap. No negative state was found to be stable in the gap.", "Counting from the valence-band top, the study from r²SCAN's energies, in the same gap, has no level in the gap.", "At a charge of 0, it has 2 Ge at 2.43 Å, 1 Ag at 2.69 Å and 1 Sn at 2.69 Å, where P had 2 Ge at 2.34 Å, 1 Ag at 2.60 Å and 1 Sn at 2.62 Å.", "The remaining notes are on the crystal's structure and ground state.", "The ground state's band edges weren't searched for again with spin–orbit coupling, so its gap with that may be too wide.", "In r²SCAN, a gap as narrow as this crystal's is often half the real one, or less."]}, "run_times": {"this_property": ["Our DFT code, r²SCAN single point (28 atoms, 3×3×3 k-mesh): 25 s on 4 vCPUs (AMD EPYC).", "Our DFT code, HSE06 single point with band energies (28 atoms, 3×3×3 k-mesh, bands at 4 k-points): 2.5 min on 32 vCPUs (AMD EPYC).", "Our DFT code, r²SCAN single point with band energies (28 atoms, 32 k-points, bands at 4 k-points): 43 s on 4 vCPUs (AMD EPYC).", "Our DFT code, r²SCAN DFPT permittivity and Born charges with their ground state (28 atoms, 3×3×3 k-mesh): 13 min on 16 vCPUs (AMD EPYC).", "Our DFT code, r²SCAN DFPT Γ-point phonons with their ground state (28 atoms, 3×3×3 k-mesh): 43 min on 16 vCPUs (AMD EPYC).", "pydefect, finite-size charge corrections, 12 runs: 2 s each on 4 vCPUs (Intel Xeon), summing to 24 s.", "Its runs, timed or not, include those on the perfect crystal, and the semilocal search for the defect's structures."]}}